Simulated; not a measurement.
{"formula": "BaB2Se4", "space_group": "Cccm", "property": "point defect", "of": {"defect": "interstitial B"}, "method": {"name": "r²SCAN+rVV10 supercell at one k-point, searched from several starting structures in PBEsol, corrected for its size, and set against HSE06's band edges", "program": "VASP 6.6.1, with our DFT code for the band edges and the permittivity, and pydefect 0.10.1 for the correction"}, "notes": ["The remaining notes are on the crystal's structure and ground state.", "The crystal lies 16 meV per atom above another structure of this formula, one built by analogy with a form of BaB₂S₄, in space group Cc.", "The gap in r²SCAN+rVV10 is typically 20 to 30% too narrow, by our tests."], "structure": {"cell": {"a": 5.542, "b": 11.079, "c": 11.089}, "sites": [["Ba", "4a", 0, 0, 0.25], ["B", "8l", 0.0002, 0.2517, 0], ["Se", "8k", 0.25, 0.25, 0.1393], ["Se", "8l", 0.2495, 0.8894, 0]], "relaxed_in": "r²SCAN+rVV10", "starting_structure": "a calculated one, made by putting other elements into a structure from the Materials Project or the Crystallography Open Database and relaxing it with the learned potential PET-OMat"}, "values": {"host_band_gap_eV": 2.54, "stable_charges": [1, -1], "further_charges_may_be_stable": true, "transition_levels": [{"charges": "+1/-1", "above_valence_band_eV": 1.54, "below_conduction_band_eV": 1.0}], "formation_energy_with_fermi_level_at_valence_band_top_eV": {"+3": 1.77, "+2": 1.58, "+1": 1.02, "0": 2.91, "-1": 4.1}, "formation_energy_with_fermi_level_in_mid_gap_eV": 2.29, "growth_for_these_energies": {"favours_the_defect": "most", "chemical_potentials_from_elements_at_0_K_eV": {"B": -0.35}, "in_equilibrium_with": ["the phases into which the crystal would decompose, in its place", "solid BSe from our own calculations", "solid Ba₂B₄Se₁₃ from the Materials Project", "solid Ba₇B₄Se₁₃ from the Materials Project"]}, "capture_of_a_carrier": {"charge_before": 0, "captures": "electron", "zero_phonon_line_eV": 1.35, "relaxation_energy_eV": 0.29, "mean_phonon_energy_meV": 80, "huang_rhys_factor": null, "classical_barrier_to_nonradiative_capture_eV": null, "emission_peak_if_radiative_eV": 1.06, "emission_width_at_300_K_eV": 0.37}}, "ground_state": {"method": "r²SCAN+rVV10", "program": "our DFT code", "energy_above_hull_meV_per_atom": 16, "magnetic_order": "none"}, "notes_on_the_results": {"notes": ["Charges from +3 to −1 were calculated, in a supercell of 56 atoms whose images lie 11.1 Å apart. There, at one mean-value k-point, away from Γ, VASP relaxed about 34 defect structures with PBEsol, and then, with r²SCAN+rVV10, the best at each charge that the defect held. A relaxation stops, often at its first step in the second functional, once it is predicted to gain under 4 meV more in the first or 8 meV in the second, and that gain is counted. One that runs out of steps may have up to 50 meV left. The size correction (after Kumagai and Oba) uses a static permittivity of 7.5 to 9.9 by axis.", "Aligned by the mean electrostatic potential, HSE06's valence-band top lies 0.30 eV below r²SCAN+rVV10's, and its conduction-band bottom 0.36 eV above r²SCAN+rVV10's, whose gap is 1.87 eV with the supercell's settings. Unless it is said below, a deep level stays put while those edges move, so its depth changes by that edge's shift.", "The level (+1/−1) takes more than one electron at once (negative U), and there the charge 0 lies 0.35 eV higher.", "At a charge of +1, it has 1 B at 1.67 Å and 2 Se at 1.91 to 1.98 Å, and 2 Se atoms have moved 0.8 to 1.0 Å off their sites. At a charge of −1, it has 2 B at 1.68 Å and 1 Se at 1.88 Å, and one Se atom has moved 1.0 Å away from it.", "At a charge of +3 it or the atoms near it can rearrange, but the best such structure that was found misses being stable by 0.75 eV where it comes nearest: it has 3 Se at 1.90 to 2.03 Å, and 2 B atoms have moved 0.7 Å away from it.", "These energies put the crystal 13 meV per atom above its competing phases of other formulas, which is within the functional's error, so it is taken as level with them, which narrows the chemical potentials' range or fixes them. From its element at 0 K, whatever else that would form, it costs 0.35 eV less.", "At a charge of 0 the defect can capture an electron from the conduction-band bottom, which frees 1.35 eV. The atoms then move, and give 0.29 eV to phonons, so the emission peaks at 1.06 eV. Of that relaxation, 0.11 eV is the correction for the cell's size, mostly for the ions' polarisation beyond it. The motion and its forces are only those within the cell. By the forces that set off that motion, the phonons' mean energy is 80 meV. That makes the band 0.36 eV wide at half its height in the cold, and 0.37 eV at 300 K. The classical barrier to capture and the Huang–Rhys factor are too sensitive to the small forces that were left on the initial structure to be given. Any error in HSE06's gap passes into these energies. This capture is at the level (0/−1), 1.19 eV above the valence-band top and 1.35 eV below the conduction-band bottom. That isn't among the levels above, since the state at a charge of 0 misses being stable by 0.35 eV where it comes nearest. In that state, with one unpaired electron and 55% of the atoms' spin on one Se and two B, it has 2 B at 1.72 Å and 1 Se at 1.84 Å, and one Se atom has moved 1.1 Å away from it. Stiff modes rule the phonons' mean energy, and far softer ones may rule the atoms' motion, so a Huang–Rhys factor made from that energy couldn't be trusted. In our tests in GaN, this method's emission peaks were 0.15 to 0.9 eV too low.", "At a charge of +2, where it isn't stable, the last carriers may be the band's own, which only so small a cell holds near the defect. The size correction reaches 2.0 eV, so the energy at a charge of +3 is less sure. Each charge's spin was chosen at a k-point that splits degenerate levels, and in PBEsol unless another came close there, so a higher one may be the true one. Only its likeliest places were calculated, so a lower one may have been missed. Only the nearest neighbours are listed, so longer bonds may be left out. HSE06 often makes so wide a gap too narrow, by a few tenths of an eV or, in the widest, by over 2 eV, so levels may lie further from one edge or both than is given, and one just inside the true gap may be missed. The edges' error also passes into the formation energies of charged states, and of those with a shallow or localised carrier.", "The search started with this B in the crystal's open spaces, in a bond, and sharing a site with an atom of each element, though the outermost charges may have begun only in the open spaces. Where that left a charge with several likely forms, r²SCAN+rVV10 relaxed each, and chose among them. A lower form that none of the starts leads to isn't ruled out."], "on_the_method": {"known_error": "This sort of defect wasn't checked systematically, but donors' levels deeper than 0.1 eV were 0.4 eV from measured ones on average, and anion vacancies' 0.6 eV; formation energies were 0.5 eV off for Schottky and Frenkel pairs, nearly all in halides, and a like calculation of neutral oxygen vacancies was 0.8 eV off."}}, "run_times": {"this_property": ["Our DFT code, r²SCAN single point, 2 runs (14 atoms): 9 s (24 k-points) and 20 s (144 k-points) on 4 vCPUs (AMD EPYC).", "Our DFT code, r²SCAN single point with band energies (14 atoms, 24 k-points, bands at 56 k-points): 12 s on 16 vCPUs (AMD EPYC).", "Our DFT code, r²SCAN single point with band energies, 2 runs (14 atoms): 12 s (81 k-points, bands at 4 k-points) and 13 s (24 k-points, bands at 8 k-points) on 4 vCPUs.", "Our DFT code, HSE06 single point with band energies (14 atoms, 24 k-points, bands at 1 k-point): 96 s on 16 vCPUs (Intel Xeon).", "Our DFT code, r²SCAN DFPT Γ-point phonons, permittivity and Born charges with their ground state (14 atoms, 48 k-points, further k-points of its own for the field's response): 2.6 min on 16 vCPUs (Intel Xeon).", "pydefect, finite-size charge corrections, 47 runs: 2 to 8 s each on 4 vCPUs, summing to 2.9 min.", "Its runs, timed or not, include those on the perfect crystal, and any on an element, but not those behind its hull of competing phases."]}}